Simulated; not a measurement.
{"formula": "Ru", "space_group": "P6_3/mmc", "property": "the elastic constants, and the bulk, shear and Young's moduli", "method": {"name": "small strains, starting from the crystal as relaxed in r²SCAN+rVV10", "program": "our DFT code", "run_in": "r²SCAN+rVV10", "as_run": ["Our DFT code strained the relaxed crystal, in r²SCAN+rVV10."], "in_general": "The cell is strained slightly along each independent direction, its atoms are relaxed, and the elastic constants are read from the stresses, in the ground state's own method and magnetic order. The moduli are Hill's means for a dense polycrystal at 0 K. They say how a perfect crystal gives at first, and nothing of when it yields or breaks. Our DFT code, VASP or ABINIT gives the forces and stresses, and our own scripts fit the constants to them. Outside our DFT code they also relax the atoms, and they correct VASP's stress for its cutoff."}, "notes": ["Our DFT code strained the relaxed crystal, in r²SCAN+rVV10."], "values": {"bulk_modulus_in_GPa": 350, "shear_modulus_in_GPa": 215, "Young's_modulus_in_GPa": 536}, "structure": {"cell": {"a": 2.696, "c": 4.252}, "sites": [["Ru", "2c", "1/3", "2/3", 0.25]], "relaxed_in": "r²SCAN+rVV10", "starting_structure": "a measured one from the Crystallography Open Database"}, "notes_on_the_results": {"notes": ["Elastic constants in GPa (atoms relaxed under strains of about 2%, x along a and y in the plane of a and b): C₁₁ = 630, C₁₂ = 207, C₁₃ = 193, C₃₃ = 713, C₄₄ = 204.", "A polycrystal, by Hill's mean: bulk modulus 350 GPa, shear modulus 215 GPa, Young's modulus 536 GPa, Poisson's ratio 0.24."]}, "run_times": {"this_calculation": ["Our DFT code, r²SCAN+rVV10 relaxation in a fixed cell for the elastic constants, 4 runs (2 atoms, 17,100 k-points): from 3 s (1 step) to 48 s (3 steps) on 16 vCPUs, summing to 83 s."]}}